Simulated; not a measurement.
{"formula": "La2InGaO6", "space_group": "P2_1/c", "property": "relaxed structure and formation energy", "method": {"name": "r²SCAN", "program": "dft", "known_error": "On oxides and halides in our tests, it missed measured formation enthalpies by 0.07 eV per atom and volumes by 1% on average. Its competing phases and elements may have used any of our builds. Put on one zero, their energies agreed within 0.13 meV per atom in nine of ten, but about one magnetic run in fifty ended in another state."}, "notes": ["A learned potential took the relaxation's first steps, and DFT finished it. No distortion of lower symmetry was looked for, except any that an order of spins or orbitals brings, so the crystal may be unstable against one.", "The hull is built from a list of measured and predicted phases of these elements, in the same method. Most of those were relaxed by a learned potential and then loosely by DFT, which in a few left the potential's cell as it was.", "A label such as O1 counts that element's sites, in the structure's order.", "Our list of phases has no other structure of this formula, so none was compared.", "The gap in r²SCAN is typically 20 to 30% too narrow, by our tests."], "structure": {"cell": {"a": 5.632, "b": 5.736, "c": 9.779, "beta": 124.8}, "sites": [["La", "4e", 0.2616, 0.0436, 0.7503], ["In", "2a", 0, 0, 0], ["Ga", "2d", 0.5, 0, 0.5], ["O", "4e", 0.1682, 0.0275, 0.2604], ["O", "4e", 0.2652, 0.6973, 0.048], ["O", "4e", 0.3551, 0.216, 0.051]], "relaxed_in": "r²SCAN", "before_relaxation": {"source": "a calculated one from the Alexandria database", "space_group": "P2_1/c", "cell": {"a": 5.664, "b": 5.819, "c": 9.864, "beta": 124.69}, "sites": [["La", "4e", 0.2639, 0.0492, 0.7501], ["In", "2a", 0, 0, 0], ["Ga", "2d", 0.5, 0, 0.5], ["O", "4e", 0.1606, 0.0341, 0.2605], ["O", "4e", 0.2647, 0.6936, 0.0516], ["O", "4e", 0.3632, 0.2125, 0.0553]]}}, "values": {"formation_energy_eV_per_atom": -2.865, "energy_above_hull_meV_per_atom": 24, "cohesive_energy_eV_per_atom": 5.88, "band_gap_eV": 3.99, "gap_is_direct": false, "least_direct_gap_eV": 4.01, "density_g_per_cm3": 7.15, "volume_Å3_per_atom": 12.97, "magnetic_order": "none", "dimensions_of_bonding": 3, "is_polar": false, "nearest_neighbours_Å": {"Ga–O": 1.99, "In–O": 2.16, "La–O": 2.4}, "neighbours": {"La": "8 O at 2.40 to 2.87 Å [2 more O at 3.30 to 3.33 Å]", "In": "6 O at 2.16 Å [InO₆ octahedron]", "Ga": "6 O (2 at 1.99, 2 at 2.00 and 2 at 2.01 Å) [GaO₆ octahedron]", "O1": "1 Ga at 2.00 Å, 1 In at 2.16 Å and 2 La at 2.40 and 2.53 Å", "O2": "1 Ga at 1.99 Å, 1 In at 2.16 Å (Ga–O–In 151°) and 3 La (1 at 2.42, 1 at 2.68 and 1 at 2.87 Å)", "O3": "1 Ga at 2.01 Å, 1 In at 2.16 Å (Ga–O–In 150°) and 3 La (1 at 2.42, 1 at 2.67 and 1 at 2.85 Å)"}, "shortest_distances_of_other_pairs_Å": {"La–Ga": 3.3, "La–In": 3.3, "La–La": 3.93}, "lowest_mixture_of_other_formulas": [{"formula": "La3In2Ga3O12", "space_group": "Ia-3d", "share_of_atoms": 0.5, "formation_energy_eV_per_atom": -2.709, "structure_is_from": "the Materials Project"}, {"formula": "La3GaO6", "space_group": "Cmc2_1", "share_of_atoms": 0.25, "formation_energy_eV_per_atom": -3.342, "structure_is_from": "the Materials Project"}, {"formula": "LaInO3", "space_group": "Pnma", "share_of_atoms": 0.25, "formation_energy_eV_per_atom": -2.798, "structure_is_from": "the Materials Project"}], "energy_above_that_mixture_meV_per_atom": 24}, "notes_on_the_results": {"notes": ["Through its 8 O, La shares faces with 1 In and 1 Ga, edges with 4 La, 2 In and 2 Ga, and corners with 6 La, 1 In and 1 Ga. Through its 6 O, In shares faces with 2 La, edges with 4 La, and corners with 2 La and 6 Ga. Through its 6 O, Ga shares faces with 2 La, edges with 4 La, and corners with 2 La and 6 In.", "The formation energy is relative to double hcp La, tetragonal In, α-Ga and O₂ molecules.", "No moments survive from a start with parallel spins.", "The band gap is indirect, from the zone-boundary point k = (0.5, 0.5, −0.5) to Γ. The least direct gap lies at Γ. Here k is in the reciprocal axes of the conventional cell."]}, "run_times": {"relaxation_and_ground_state": ["The learned potential PET-MAD, first guess at the structure, which DFT may not use (20 atoms): 10 s on 4 vCPUs (Intel Xeon).", "r²SCAN single point (20 atoms, 36 k-points, spin-polarised): 14 s on 4 vCPUs (AMD EPYC).", "r²SCAN single point (20 atoms, 150 k-points): 13 s on 16 vCPUs (AMD EPYC).", "r²SCAN relaxation (20 atoms, 36 k-points, 5 steps): 9 s on 16 vCPUs (AMD EPYC).", "r²SCAN single point with band energies, 2 runs (20 atoms, 36 k-points): 7 s (bands at 35 k-points) and 17 s (bands at 96 k-points) on 16 vCPUs (AMD EPYC).", "r²SCAN single point with band energies (20 atoms, 36 k-points, bands at 10 k-points): 11 s on 4 vCPUs (AMD EPYC).", "Together these used 15 vCPU-minutes."]}}